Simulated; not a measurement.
{"film": "amorphous InGaZnO₄ (cooled at 3 K/ps)", "defect": "one added H", "method": "Plane-wave PAW DFT in VASP 6.6.1, with the potentials In_d, Ga_d_GW, Zn, O and H, at 450 eV, in a periodic amorphous cell of about 72 metal atoms, made self-consistent at the one k-point (¼, ¼, ¼). Each run begins with a rough one in PBEsol, which in a charged cell gives a BRMIX warning, as it starts from neutral atoms. Every run is a single point at a structure that r²SCAN relaxed in our DFT code, in a cell that a learned potential had quenched. A defect's structure is a minimum from a search about one site. It needn't be the lowest there, nor its charge the stable one. The cell has one defect for about 100 O, and a uniform background cancels any charge. Its O are matched to the perfect film's by the least movement, which also names any vacant site, and a distance from the defect is from the nearest of that site and its H. r²SCAN and LAK are meta-GGAs, and HSE06 is a screened hybrid. A quadrupole coupling, as NMR sees it, is C_Q = eQV_zz/h, where V_zz is the largest principal value in size of the electric field gradient at the nucleus, with the atoms at rest and no spin. η is that tensor's asymmetry, from 0 to 1, and near 1 the sign of C_Q means little. Q is 2.85783 for ²H, −25.58 for ¹⁷O, 772 for ¹¹⁵In, 107 for ⁷¹Ga and 122 for ⁶⁷Zn, in mb (Pyykkö, Mol. Phys. 116, 1328, 2018), the last good to 8%. The cores are frozen, so their polarisation is left out. The atoms described are any H, any hydroxyl's O, the nearest metal to any H on metal and, where electrons are trapped, the nearby metal or pair of metals whose spheres gain most s electrons in r²SCAN. Beside an H, those must also match the metals that hold the electrons in our DFT code. If that leaves no O or no metal, the most changed one is added, which is that within 4 Å whose 1s level the defect moves most, up or down. In, Ga and Zn count as bonded to O within 2.65, 2.35 and 2.5 Å, and to H within 2.45, 2.2 and 2.25, and H to O within 1.3.", "film's_making": "The film is modelled by 8 cubic, periodic and stoichiometric cells of 168 atoms, with no surface and no hydrogen of their own. A learned potential cooled each from a melt, at 3 K/ps from 1,900 to 700 K, at no pressure. r²SCAN relaxed the cells to zero pressure, though a cube keeps a shear stress of about 1 GPa, and aged them: it put a vacancy (neutral, and +2) or a proton at each O, or a hydride beside each metal atom, relaxed, undid that and relaxed again, and kept any form that was over 0.04 eV lower with no O–O or metal–metal bond. A wider search can still find lower ones. A sputtered or ALD film isn't made so, and its structure may differ.", "known_errors": "Against PySCF's r²SCAN with all electrons in 11 small molecules, the gradients at In, Ga and Zn were on average 10 to 12% too small with the usual potentials, and 2 to 4% with semicore ones, which free the next s and p shells. With either they were about 4% too small at O, and 3% too large at H. In four cells of amorphous InGaZnO₄, semicore potentials raised In's by 10%, Ga's by 9% and Zn's by 4%. No value here is corrected for that. In five defects' cells with the usual potentials, a cutoff of 600 eV or four k-points moved an element's in r²SCAN by under 1% on average. No larger cell was tried, and no second code has repeated a film.", "lab_check": "Against seven measured couplings of Zn, Ga and O in crystalline oxides and hydroxides, r²SCAN's median miss was 20%, which misses our bar of 15%, LAK's 20% and HSE06's 18%. r²SCAN's were 20 to 26% too small at three Ga, 43% at the one Zn, and up to 17% too large at three O. With semicore potentials, which we tried afterwards, its median miss was 18%. We found none at In or H, or in a film.", "series": "Quadrupole couplings: added H atoms in amorphous InGaZnO₄ (cooled at 3 K/ps)", "cell": {"name": "cell 4, site 108", "atoms_with_no_defect": "In24 Ga24 Zn24 O96", "side_Å": 12.76, "film's_density_g/cm³": 5.88}, "charge": "−1", "hydrogen_is": "H on metal", "atoms_within_4_Å_of_the_defect_or_described_below,_by_their_numbers_in_this_cell,_xyz_in_Å": "H 168: 0.00 0.00 0.00; Zn 69: 0.28 0.98 -1.24; Zn 70: 1.07 0.20 1.58; O 104: -0.52 -2.29 -0.80; In 12: 1.53 -1.69 -1.03; O 85: -0.16 1.75 1.79; O 72: 2.49 -0.15 0.22; O 116: 0.10 -1.40 2.17; O 130: -2.65 -0.32 0.46; Zn 68: -1.99 1.43 1.17; O 97: -1.55 1.20 -1.91; O 158: 1.28 -0.16 -2.50; In 4: -1.54 -2.15 1.01; O 108: 1.10 2.74 -0.64; Ga 47: -2.85 -0.10 -1.35; Zn 50: 2.89 1.69 -0.55; Ga 37: 0.61 3.30 1.07; O 150: 2.07 -3.37 0.18", "about_this_form": ["This form came from a search for H on metal, which usually isn't the lowest at this charge: in r²SCAN a hydroxyl beside a metal–metal bond is often lower.", "The film doesn't go back once this defect is undone, so its changes include a lasting rearrangement."], "nuclei": [{"nucleus": "²H of atom 168", "is": "an H on metal", "neighbours_(and_how_many_O_each_metal_has)": "Zn at 1.61 Å (3 O), Zn at 1.92 Å (4 O); nearest O at 2.48 and 2.51 Å", "C_Q_MHz": {"r²SCAN": 0.055, "LAK": 0.056, "HSE06": 0.056}, "η": {"r²SCAN": 0.16, "LAK": 0.16, "HSE06": 0.17}}, {"nucleus": "¹⁷O of atom 72", "is": "the most changed O within 4 Å", "neighbours_(and_how_many_O_each_metal_has)": "Zn at 1.99 Å (4 O), Zn at 2.04 Å (4 O), Zn at 2.08 Å (5 O), In at 2.20 Å (6 O)", "from_the_defect_Å": 2.51, "in_the_perfect_film": "Zn at 1.91 Å (4 O), Zn at 2.07 Å (4 O), Zn at 2.09 Å (4 O), In at 2.16 Å (6 O)", "moved_from_there_Å": 0.77, "in_the_perfect_film_in_r²SCAN": {"C_Q_MHz": 1.78, "η": 0.63}, "C_Q_MHz": {"r²SCAN": 2.45, "LAK": 2.37, "HSE06": 2.48}, "η": {"r²SCAN": 0.78, "LAK": 0.76, "HSE06": 0.87}}, {"nucleus": "⁶⁷Zn of atom 69", "is": "the nearest metal to an H on metal", "neighbours": "O at 1.95, 1.97 and 2.03 Å; H at 1.61 Å; nearest metal Zn at 2.80 Å", "from_the_defect_Å": 1.61, "in_the_perfect_film": "O at 1.94, 1.95, 2.03 and 2.09 Å; nearest metal Zn at 2.67 Å", "moved_from_there_Å": 0.21, "in_the_perfect_film_in_r²SCAN": {"C_Q_MHz": 30.9, "η": 0.14}, "C_Q_MHz": {"r²SCAN": -5.9, "LAK": -6.4, "HSE06": -6.8}, "η": {"r²SCAN": 0.55, "LAK": 0.53, "HSE06": 0.48}}], "other_atoms_within_4_Å": {"columns": "the atom (and its neighbours), its distance from the defect in Å, C_Q in MHz in the perfect film in r²SCAN, the same here in r²SCAN, LAK and HSE06, and η here in r²SCAN", "rows": ["Zn 70 (4 O and 1 H, was 4 O) 1.92 16.6 -11.2 -11.2 -11.4 0.93", "O 104 (In3) 2.48 4.22 5.08 4.74 5.35 0.38", "In 12 (6 O) 2.50 -144 218 217 228 0.63", "O 85 (GaZn3) 2.51 1.84 2.01 1.97 2.04 0.28", "O 116 (In2Zn2) 2.58 -2.21 -2.16 -2.09 -2.26 0.50", "O 130 (In2GaZn) 2.71 -2.27 -2.41 -2.29 -2.52 0.92", "Zn 68 (4 O) 2.72 10.2 11.7 11.9 11.9 0.51", "O 97 (Ga3Zn) 2.73 -2.76 -2.76 -2.71 -2.82 0.32", "O 158 (In2GaZn) 2.81 2.19 1.69 1.64 1.68 0.94", "In 4 (6 O) 2.83 231 257 256 272 0.68", "O 108 (GaZn3) 3.02 -3.12 -3.07 -2.97 -3.17 0.60", "Ga 47 (4 O) 3.16 11.3 10.8 10.8 11.2 0.59", "Zn 50 (4 O) 3.40 -25.1 -23.0 -23.3 -23.9 0.14", "Ga 37 (4 O) 3.53 14.5 13.8 13.7 14.2 0.73", "O 150 (In3Ga) 3.96 2.49 2.42 2.21 2.53 0.54"]}, "run_times": ["r²SCAN ground state, with core levels and field gradients, in VASP, 2 runs (168 to 169 atoms): 518 to 926 s each on 16 vCPUs (AMD EPYC).", "LAK ground state, with core levels and field gradients, in VASP (169 atoms): 1,425 s on 16 vCPUs (AMD EPYC).", "HSE06 ground state, with core levels and field gradients, in VASP (169 atoms): 3,777 s on 16 vCPUs (AMD EPYC)."]}